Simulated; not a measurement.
{"formula": "RbCdIrCl6", "space_group": "P312", "property": "band gap under pressure", "method": {"name": "r²SCAN+rVV10, from cells of slightly less and more volume with the shape and atoms relaxed, at 0 K", "program": "dft", "known_error": "In our tests of r²SCAN on nine mostly stiff crystals without moments, the gap's dE/d ln V was on average 1.0 eV from the measured one and its dE/dP 7 meV per GPa, though a soft crystal's error per GPa can be many times that."}, "notes": ["The slopes leave out spin–orbit coupling, which can change them.", "The remaining notes are on the crystal's structure and ground state.", "In our tests on compounds of Rh, Ir, Pd, Pt or Au with oxygen or a halogen, the gap in r²SCAN+rVV10 was typically 30 to 50% narrower than HSE06's, which may itself be too wide.", "With spin–orbit coupling a gap in r²SCAN+rVV10 is usually too narrow, so it needn't be nearer the real one than the gap without."], "caution": "Some of these results are doubtful; see the notes after them.", "structure": {"cell": {"a": 6.486, "c": 7.153}, "sites": [["Rb", "1a", 0, 0, 0], ["Cd", "1d", "1/3", "2/3", 0.5], ["Ir", "1f", "2/3", "1/3", 0.5], ["Cl", "6l", 0.3783, 0.0326, 0.6914]], "relaxed_in": "r²SCAN+rVV10", "starting_structure": "a calculated one from the Alexandria database"}, "values": {"gap_slope_with_pressure_meV_per_GPa": -4.3, "gap_slope_with_log_volume_eV": 0.08, "least_direct_gap_slope_with_log_volume_eV": -0.19, "hydrostatic_bulk_modulus_GPa": 19.3}, "ground_state": {"method": "r²SCAN+rVV10", "program": "dft", "energy_above_hull_meV_per_atom": 33, "band_gap_eV": 2.62, "band_gap_with_spin_orbit_eV": 2.43, "magnetic_order": "none"}, "notes_on_the_results": {"notes": ["With 2% less and more volume (steps of 0.02 in ln V), and the shape and atoms relaxed, the pressure changes by +0.40 and −0.37 GPa, which is a bulk modulus of 19.3 GPa. Each 1% of volume changes a by 0.13% and c by 0.74%.", "The r²SCAN+rVV10 gap changes by −3 meV when squeezed and by +1 meV when stretched, so dE/d ln V is 0.08 eV and dE/dP is −4.3 meV per GPa. The two sides differ, so that slope is rough.", "The least direct gap changes by +3 meV when squeezed and by −4 meV when stretched, so its dE/d ln V is −0.19 eV and its dE/dP is 9.6 meV per GPa.", "A slope of under 1 eV in the volume is within the method's error, so even its sign is unsure."]}, "run_times": {"this_property": ["r²SCAN+rVV10 relaxation in a fixed cell, 5 runs (9 atoms, 192 k-points): from 11 s (3 steps) to 18 s (4 steps) on 16 vCPUs, summing to 71 s.", "r²SCAN+rVV10 single point with band energies, 3 runs (9 atoms, 4×4×4 k-mesh, bands at 34 k-points): 27 to 28 s each on 4 vCPUs (Intel Xeon), summing to 82 s.", "Together these used 24 vCPU-minutes."]}}